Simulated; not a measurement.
{"formula": "FePtBr6", "space_group": "C2/c", "property": "Bader charges", "method": {"name": "r²SCAN+U+rVV10 (U = 2.5 eV on Fe), with Bader's analysis of the density", "program": "our DFT code", "known_error": "In our tests on over 100 crystals, our DFT code's and VASP's mean charges of an element differed by 0.01 e in the median, and by about 0.3 e at most, in perchlorates, where our DFT code's match a calculation with all the electrons."}, "notes": ["A Bader charge is not an oxidation state: in a salt it's usually smaller, and in an alloy it also counts how the atoms share the space.", "Our own script averages the atoms' charges, and gives any maximum of the density on a bond between two like atoms of a non-metal or metalloid to those atoms.", "The values leave out spin–orbit coupling.", "The remaining notes are on the crystal's structure and ground state.", "The crystal's structure is within 0.1 Å of space group P-31c.", "In our tests on five chlorides and bromides, the gap in r²SCAN with a U was up to 1.5 eV too narrow.", "r²SCAN+U+rVV10 can choose the wrong magnetic order, or give one to a crystal that really has none.", "With a U, an order of the d orbitals can distort a crystal far more than it really does."], "structure": {"cell": {"a": 6.473, "b": 11.204, "c": 11.99, "beta": 90.09}, "sites": [["Fe", "4e", 0, 0.0015, 0.25], ["Pt", "4e", 0, 0.6665, 0.25], ["Br", "8f", 0.15, 0.1746, 0.8704], ["Br", "8f", 0.1628, 0.4868, 0.8711], ["Br", "8f", 0.1875, 0.162, 0.3704]], "relaxed_in": "r²SCAN+U+rVV10 (U = 2.5 eV on Fe)", "starting_structure": "a guess, made by putting other elements into another crystal's structure, and relaxing or resizing it with learned potentials"}, "values": {"mean_charges_e": {"Fe": 1.23, "Pt": 0.66, "Br": -0.32}, "mean_basin_volumes_Å3": {"Fe": 11.8, "Pt": 16.1, "Br": 31.6}}, "ground_state": {"method": "r²SCAN+U+rVV10", "program": "our DFT code", "energy_above_hull_meV_per_atom": 0, "magnetic_order": "antiferromagnetic"}, "notes_on_the_results": {"notes": ["The remaining notes are on the crystal's structure and ground state.", "The crystal's relaxation began in space group P-31c with 16 atoms in the primitive cell, and didn't keep that symmetry."]}, "run_times": {"this_property": ["Our DFT code, r²SCAN+U+rVV10 single point with Bader charges (16 atoms, 108 k-points, spin-polarised): 86 s on 16 vCPUs (Intel Xeon)."]}}